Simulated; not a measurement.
{"formula": "Ca8Pt2Sb", "space_group": "C2/m", "property": "relaxed structure and formation energy", "method": {"name": "r²SCAN", "program": "our DFT code", "known_error": "On alloys and other crystals with few anions or none in our tests, it missed measured formation enthalpies by 0.05 eV per atom and volumes by 1.5% on average. Its competing phases and elements may have used any of our builds. Put on one zero, their energies agreed within 0.13 meV per atom in nine of ten, but about one magnetic run in fifty ended in another state."}, "notes": ["A learned potential took the relaxation's first steps, and DFT finished it. No distortion of lower symmetry was looked for, except any that an order of spins or orbitals brings, so the crystal may be unstable against one.", "The values with spin–orbit coupling rest on a further run, with no atom moved. All the others leave it out. In our tests on six compounds, our DFT code and VASP differed by 0.01 eV per atom on average in the coupling's effect on the formation energy.", "The hull is built from a list of measured and predicted phases of these elements, in the same method. Most of those were relaxed by a learned potential and then loosely by DFT, which in a few left the potential's cell as it was.", "In our tests the cohesive energies of 22 transition metals missed by 0.4 eV per atom on average, and a compound carries its elements' errors in proportion.", "The states at the Fermi level are averaged over about 0.1 eV.", "A label such as Ca1 counts that element's sites, in the structure's order.", "The formation energy is relative to fcc Ca, fcc Pt and rhombohedral Sb.", "Our list of phases has no other structure of this formula, so none was compared."], "structure": {"cell": {"a": 9.201, "b": 13.427, "c": 5.595, "beta": 103.37}, "sites": [["Ca", "4g", 0, 0.2441, 0], ["Ca", "4i", 0.38, 0, 0.2029], ["Ca", "8j", 0.1971, 0.1362, 0.5847], ["Pt", "4h", 0, 0.3153, 0.5], ["Sb", "2a", 0, 0, 0]], "relaxed_in": "r²SCAN", "before_relaxation": {"source": "a calculated one from the Alexandria database", "space_group": "C2/m", "cell": {"a": 9.181, "b": 13.457, "c": 5.66, "beta": 103.61}, "sites": [["Ca", "4g", 0, 0.2437, 0], ["Ca", "4i", 0.3802, 0, 0.2025], ["Ca", "8j", 0.1975, 0.1351, 0.5843], ["Pt", "4h", 0, 0.3157, 0.5], ["Sb", "2a", 0, 0, 0]]}}, "values": {"formation_energy_eV_per_atom": -0.67, "energy_above_hull_meV_per_atom": 90, "cohesive_energy_eV_per_atom": 3.45, "band_gap_eV": 0.0, "states_at_fermi_level_per_eV_per_atom": 0.51, "unenhanced_sommerfeld_coefficient_mJ_per_K2_per_mol_of_atoms": 1.2, "density_g_per_cm3": 4.11, "volume_Å3_per_atom": 30.57, "magnetic_order": "none", "formation_energy_with_spin_orbit_eV_per_atom": -0.656, "band_gap_with_spin_orbit_eV": 0.0, "states_at_fermi_level_with_spin_orbit_per_eV_per_atom": 0.49, "dimensions_of_bonding": 3, "is_polar": false, "nearest_neighbours_Å": {"Ca–Pt": 2.96, "Ca–Sb": 3.28}, "neighbours": {"Ca1": "2 Pt at 2.96 Å (142° apart), 1 Sb at 3.28 Å and 8 Ca (4 at 3.57, 2 at 3.65 and 2 at 3.86 Å)", "Ca2": "2 Pt at 3.05 Å (109° apart), 1 Sb at 3.42 Å and 8 Ca at 3.51 to 3.93 Å", "Ca3": "2 Pt at 2.98 and 3.00 Å (111° apart), 8 Ca at 3.41 to 3.93 Å and 2 Sb at 3.74 and 3.82 Å", "Pt": "8 Ca at 2.96 to 3.05 Å [square antiprism]", "Sb": "12 Ca at 3.28 to 3.82 Å [cuboctahedron]"}, "lowest_mixture_of_other_formulas": [{"formula": "Ca5Pt2", "space_group": "C2/c", "share_of_atoms": 0.509, "formation_energy_eV_per_atom": -0.738, "structure_is_from": "the Materials Project"}, {"formula": "Ca2Sb", "space_group": "I4/mmm", "share_of_atoms": 0.273, "formation_energy_eV_per_atom": -1.063, "structure_is_from": "the Materials Project"}, {"formula": "Ca5Pt", "space_group": "Pnma", "share_of_atoms": 0.218, "formation_energy_eV_per_atom": -0.432, "structure_is_by_analogy": true}], "energy_above_that_mixture_meV_per_atom": 90}, "notes_on_the_results": {"notes": ["No lower state came from starting with parallel or opposed spins."]}, "run_times": {"relaxation_and_ground_state": ["The learned potential PET-MAD, first guess at the structure, which DFT may not use (11 atoms): 12 s on 4 vCPUs (AMD EPYC).", "Our DFT code, r²SCAN single point, 3 runs (11 atoms): from 14 s (96 k-points, light settings) to 27 s (30 k-points, spin-polarised) on 4 vCPUs (AMD EPYC), summing to 57 s.", "Our DFT code, r²SCAN single point, 10 runs: from 10 s to 38 s (both of those: 11 atoms, 96 k-points, spin-polarised, light settings) on 16 vCPUs, summing to 3.6 min.", "Our DFT code, r²SCAN relaxation (11 atoms, 128 k-points, 4 steps): 15 s on 16 vCPUs (AMD EPYC).", "Our DFT code, r²SCAN single point with band energies (11 atoms, 144 k-points, bands at 219 k-points): 21 s on 16 vCPUs (AMD EPYC).", "Our DFT code, r²SCAN single point with density of states (11 atoms, 80 k-points, 640-point k-mesh for the density of states): 19 s on 16 vCPUs (AMD EPYC).", "Our DFT code, r²SCAN+SOC single point with density of states (11 atoms, 80 k-points, 640-point k-mesh for the density of states): 51 s on 16 vCPUs (AMD EPYC).", "Together these used 90 vCPU-minutes."]}}